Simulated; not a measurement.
{"formula": "C28H22Br4O4", "space_group": "P-1", "property": "Bader charges", "method": {"name": "r²SCAN+rVV10, with Bader's analysis of the density", "program": "our DFT code", "known_error": "In our tests on over 100 crystals, our DFT code's and VASP's mean charges of an element differed by 0.01 e in the median, and by about 0.3 e at most, in perchlorates, where our DFT code's match a calculation with all the electrons."}, "notes": ["Sites are numbered by element in the order of the structure's list, and are given only where an element's atoms differ by 0.05 e or more.", "A Bader charge is not an oxidation state: in a salt it's usually smaller, and in an alloy it also counts how the atoms share the space.", "Our own script averages the atoms' charges, and gives any maximum of the density on a bond between two like atoms of a non-metal or metalloid to those atoms."], "caution": "The crystal's structure or ground state is in some doubt; see the notes after the results.", "structure": {"cell": {"a": 7.679, "b": 8.138, "c": 10.13, "alpha": 75.14, "beta": 75.26, "gamma": 84.37}, "sites": [["C", "2i", 0.0302, 0.0128, 0.0568], ["C", "2i", 0.0596, 0.1798, 0.0674], ["C", "2i", 0.063, 0.8733, 0.1682], ["C", "2i", 0.114, 0.2077, 0.1772], ["C", "2i", 0.1197, 0.893, 0.2798], ["C", "2i", 0.1354, 0.3813, 0.1926], ["C", "2i", 0.1478, 0.7464, 0.3964], ["C", "2i", 0.149, 0.064, 0.2886], ["C", "2i", 0.3444, 0.9363, 0.711], ["C", "2i", 0.3791, 0.0987, 0.7206], ["C", "2i", 0.3826, 0.8004, 0.819], ["C", "2i", 0.4421, 0.8221, 0.9303], ["C", "2i", 0.441, 0.1225, 0.8307], ["C", "2i", 0.4706, 0.9861, 0.9405], ["H", "2i", 0.036, 0.2895, 0.9864], ["H", "2i", 0.0404, 0.7451, 0.1656], ["H", "2i", 0.0281, 0.4102, 0.279], ["H", "2i", 0.0492, 0.7554, 0.4937], ["H", "2i", 0.1323, 0.6259, 0.3728], ["H", "2i", 0.1287, 0.4767, 0.0962], ["H", "2i", 0.2629, 0.3897, 0.2192], ["H", "2i", 0.2804, 0.7468, 0.4175], ["H", "2i", 0.2579, 0.9945, 0.5335], ["H", "2i", 0.4667, 0.7098, 0.0086], ["H", "2i", 0.4668, 0.2509, 0.83], ["O", "2i", 0.202, 0.0916, 0.3874], ["O", "2i", 0.2794, 0.9003, 0.6136], ["Br", "2i", 0.3397, 0.2908, 0.5785], ["Br", "2i", 0.3499, 0.5783, 0.8048]], "relaxed_in": "r²SCAN+rVV10", "starting_structure": "a measured one from the Crystallography Open Database"}, "values": {"mean_charges_e": {"C": 0.1, "H": 0.1, "O": -1.22, "Br": -0.06}, "charges_of_unlike_sites_e": {"C1": 0.0, "C2": -0.03, "C3": -0.03, "C4": -0.01, "C5": -0.02, "C6": -0.01, "C7": -0.02, "C8": 0.91, "C9": 0.74, "C10": -0.08, "C11": -0.09, "C12": 0.03, "C13": 0.02, "C14": 0.02, "H1": 0.04, "H2": 0.05, "H3": 0.04, "H4": 0.07, "H5": 0.01, "H6": 0.01, "H7": 0.05, "H8": 0.05, "H9": 0.67, "H10": 0.07, "H11": 0.06}, "mean_basin_volumes_Å3": {"C": 9.2, "H": 6.0, "O": 15.5, "Br": 34.6}}, "ground_state": {"method": "r²SCAN+rVV10", "program": "our DFT code", "energy_above_hull_meV_per_atom": 214, "magnetic_order": "none"}, "notes_on_the_results": {"notes": ["The remaining notes are on the crystal's structure and ground state.", "In our tests on crystals of molecules, so narrow a gap in r²SCAN+rVV10 was typically 25 to 40% narrower than HSE06's, which may itself be too narrow."]}, "run_times": {"this_property": ["Our DFT code, r²SCAN+rVV10 single point with Bader charges (58 atoms, 75 k-points): 53 s on 16 vCPUs (Intel Xeon)."]}}